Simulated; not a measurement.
{"material": "amorphous Zn₆₇W₂₀Ge₁₃ oxide", "nominal_atomic_percent": {"Ge": 5.14, "O": 60.47, "W": 7.91, "Zn": 26.48}, "how_its_cells_were_made": "The learned potential PET-MAD-S 1.6 cooled 6 melts of about 100 atoms (starting temperature 2500 to 4200 K) at 55 to 93 K/ps, with its pressure corrected to DFT's, to 45% of their starting temperature, and then to 300 K in a few ps. VASP, in r²SCAN+rVV10 without spin, then relaxed each glass's atoms and volume at 0 K. Springs kept the hot anions from pairing. So fast a quench leaves more disorder than a real glass has, and the composition may really crystallise or unmix.", "cell": "Number 1 of 6. One cell's values scatter about the glass's.", "atoms_in_the_cell": {"Ge": 5, "O": 60, "W": 8, "Zn": 26}, "structure": {"method": "A learned potential's quench, last relaxed in r²SCAN+rVV10 by our DFT code.", "cubic_cell_side_angstrom": 10.837, "positions_angstrom": {"Ge": [[4.79, 2.38, 5.95], [4.29, 7.03, 9.59], [2.2, 7.76, 0.86], [10.31, 1.17, 7.32], [0.64, 4.53, 5.72]], "O": [[0.83, 6.77, 1.28], [7.02, 9.59, 6.11], [0.13, 10.68, 10.65], [3.49, 9.35, 6.17], [8.97, 10.46, 4.2], [1.93, 4.58, 6.9], [1.14, 8.64, 5.15], [1.9, 2.32, 0.12], [5.5, 7.68, 7.06], [8.88, 2.04, 6.92], [0.79, 2.0, 8.1], [9.92, 4.96, 6.52], [10.64, 1.02, 2.39], [9.89, 10.63, 8.38], [7.77, 6.37, 7.43], [7.39, 1.91, 3.51], [1.46, 9.69, 7.81], [7.5, 4.1, 5.12], [4.32, 2.77, 9.77], [0.84, 7.06, 7.21], [0.12, 9.25, 2.38], [1.87, 8.83, 10.34], [2.17, 0.3, 4.04], [1.05, 2.89, 5.27], [7.32, 0.47, 9.45], [7.28, 8.55, 9.29], [7.24, 3.48, 8.62], [4.45, 2.57, 4.24], [8.33, 8.43, 2.52], [3.42, 3.96, 1.59], [3.1, 6.71, 5.43], [0.15, 4.29, 1.32], [4.86, 8.46, 10.36], [5.53, 5.82, 9.45], [5.36, 2.32, 1.46], [0.15, 0.36, 5.89], [9.17, 7.96, 6.12], [3.22, 6.49, 0.12], [9.76, 3.36, 3.74], [3.29, 0.75, 1.43], [9.07, 5.54, 9.6], [7.53, 6.49, 0.81], [6.92, 7.05, 4.68], [6.43, 4.99, 2.88], [3.17, 7.19, 8.25], [2.98, 8.64, 2.14], [8.83, 5.86, 3.29], [9.65, 2.44, 10.36], [5.85, 10.36, 0.68], [0.56, 5.79, 4.49], [10.25, 8.06, 9.32], [5.56, 10.66, 3.38], [1.12, 4.87, 9.79], [6.11, 1.21, 6.28], [3.47, 1.38, 6.6], [4.81, 3.84, 6.83], [8.16, 3.6, 1.52], [5.71, 7.65, 2.43], [8.43, 0.1, 1.27], [5.0, 10.4, 8.55]], "W": [[7.18, 6.69, 2.5], [8.03, 3.62, 3.46], [0.47, 9.47, 9.28], [3.73, 2.42, 0.56], [2.34, 7.87, 6.4], [6.15, 9.85, 9.78], [7.06, 7.71, 6.31], [9.32, 9.95, 2.52]], "Zn": [[10.78, 5.43, 2.77], [5.16, 10.1, 6.67], [9.78, 6.59, 7.88], [1.96, 4.86, 0.72], [8.19, 4.1, 6.97], [1.78, 9.34, 3.47], [3.89, 0.84, 3.41], [4.85, 9.32, 2.06], [4.93, 3.84, 2.91], [9.98, 2.64, 1.5], [2.23, 2.73, 7.01], [7.22, 1.63, 7.9], [9.11, 0.61, 10.22], [0.52, 3.03, 9.7], [6.59, 0.89, 1.93], [2.19, 0.03, 6.03], [7.38, 6.57, 9.55], [1.32, 0.65, 1.18], [8.27, 3.82, 10.29], [1.84, 5.77, 8.36], [5.39, 4.07, 8.61], [10.19, 9.45, 5.71], [0.48, 1.52, 4.11], [7.01, 0.25, 4.73], [9.54, 6.42, 5.04], [10.45, 5.81, 10.81]]}}, "density": {"method": "The volume that VASP's r²SCAN+rVV10 gave after the learned potential's quench.", "known_error": "It was 4% from the measured density (root mean square) in 45 oxide glasses and dense films.", "g_per_cm3": 5.86}, "thermal_conductivity": {"method": "Calculated by the harmonic theory of Allen and Feldman, in r²SCAN+rVV10 without spin, by our plane-wave PAW DFT code. That relaxed the cell's atoms again at its volume, to 0.003 eV/Å, and found its force constants by perturbation theory, at 500 eV and Γ. They were interpolated to 4×4×4 wavevectors, with the long-ranged forces of the Born charges. A mode's diffusivity sums its couplings to the others by the heat flux, and we gave that sum's delta function a Gaussian's standard deviation of 0.97 meV, which is four spacings of the lower half of the modes. The modes have Bose–Einstein statistics, and the structure is frozen at every temperature. Anharmonicity, the long free paths of sound waves, any electrons' heat and a film's interfaces are left out.", "known_error": "It usually reads low, and it failed its check on films. For about 55 bulk oxide glasses at room temperature, it gave a median 0.8 of the measured value, and 0.65 to 1.1 for eight in ten. About a quarter of those were measured as diffusivities, which we multiplied by our own heat capacities. For 19 oxide and nitride films the median was 0.8 too, but that range was 0.5 to 1.6, and it predicted the changes between one laboratory's films no better than assuming none. In–Zn and In–Ga–Zn oxides read 0.45 to 0.75, and no oxide of Hf or Zr could be checked. Other temperatures are nearly unchecked, and the cold values can be much lower still, as Si₃N₄'s was at 100 K.", "at_300_k_w_per_m_k": 0.636, "along_x_y_and_z_at_300_k_w_per_m_k": [0.599, 0.666, 0.642], "by_temperature_w_per_m_k": {"100 K": 0.388, "150 K": 0.493, "200 K": 0.559, "250 K": 0.604, "300 K": 0.636, "400 K": 0.676, "500 K": 0.699, "600 K": 0.713}}, "dielectric_response": {"method": "Perturbation theory in r²SCAN+rVV10 by our DFT code, on a shifted 2×2×2 mesh, with the ions' part from the harmonic modes at Γ. One soft mode can dominate that part in a cell.", "known_error": "These weren't themselves checked against measurements. In 356 oxide cells both constants were a median 2% above those of a method in VASP, whose static constant erred by about 25% against measured oxides. That one was 1.6 to 1.8 times too high for five of nine films with much La or Zr, and only 0.4 to 0.6 of the four highest measured constants, those of Nb₂O₅, SrTa₂O₆, LaLuO₃ and a bismuth borate.", "electronic_dielectric_constant": 3.84, "static_dielectric_constant": 14.5, "mean_born_charges_e": {"Ge": 3.42, "O": -1.97, "W": 5.34, "Zn": 2.25}}, "run_times": ["r²SCAN+rVV10 relaxation, perturbation theory with a field and Allen–Feldman sums in our DFT code (99 atoms): 607 s on 16 vCPUs (AMD EPYC)."]}